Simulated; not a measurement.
{"formula": "La3Pt4Ga2", "space_group": "C2/m", "property": "Bader charges", "method": {"name": "r²SCAN, with Bader's analysis of the density", "program": "our DFT code", "known_error": "In our tests on over 100 crystals, our DFT code's and VASP's mean charges of an element differed by 0.01 e in the median, and by about 0.3 e at most, in perchlorates, where our DFT code's match a calculation with all the electrons."}, "notes": ["Sites are numbered by element in the order of the structure's list, and are given only where an element's atoms differ by 0.05 e or more.", "A Bader charge is not an oxidation state: in a salt it's usually smaller, and in an alloy it also counts how the atoms share the space.", "Our own script averages the atoms' charges, and gives any maximum of the density on a bond between two like atoms of a non-metal or metalloid to those atoms.", "Electrons between the atoms, as in an electride, count as an atom's unless the density has a maximum there.", "The values leave out spin–orbit coupling."], "structure": {"cell": {"a": 10.575, "b": 4.37, "c": 8.799, "beta": 99.23}, "sites": [["La", "2a", 0, 0, 0], ["La", "4i", 0.3833, 0, 0.6182], ["Pt", "4i", 0.0899, 0, 0.6382], ["Pt", "4i", 0.283, 0, 0.9117], ["Ga", "4i", 0.3139, 0, 0.2126]], "relaxed_in": "r²SCAN", "starting_structure": "a calculated one from the Alexandria database"}, "values": {"mean_charges_e": {"La": 1.54, "Pt": -1.28, "Ga": 0.25}, "charges_of_unlike_sites_e": {"La1": 1.64, "La2": 1.49, "Pt1": -1.35, "Pt2": -1.21}, "mean_basin_volumes_Å3": {"La": 22.1, "Pt": 25.1, "Ga": 17.1}}, "ground_state": {"method": "r²SCAN", "program": "our DFT code", "energy_above_hull_meV_per_atom": 64, "magnetic_order": "none"}, "notes_on_the_results": {"notes": ["The remaining notes are on the crystal's structure and ground state.", "Another structure of this formula, one from Alexandria in space group C2/m too but with its atoms arranged differently, lies 47 meV per atom below the crystal."]}, "run_times": {"this_property": ["Our DFT code, r²SCAN single point with Bader charges (9 atoms, 480 k-points): 21 s on 16 vCPUs (Intel Xeon)."]}}